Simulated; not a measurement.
{"formula": "Ba2CuTeO6", "space_group": "C2/m", "property": "the optical frequencies, with the atoms that move in each", "method": {"name": "lattice dynamics at Γ, starting from the crystal as relaxed in AM05", "program": "VASP 6.6.1", "run_in": "AM05", "as_run": ["VASP calculated the vibrations at Γ from displacements in AM05, for the relaxed crystal, in its magnetic order and averaged over that order's domains."], "in_general": "The harmonic frequencies at the zone centre of the primitive cell are calculated in the ground state's own method and magnetic order, for a metal or an insulator. They leave out the longitudinal shift, anharmonicity and the rest of the zone, so they can't show that a crystal is stable. Against 15 or more crystals' measurements, r²SCAN's and HSE06's highest frequency was typically 2 or 3% off, more if soft. Our DFT code gives the force constants, or VASP the forces on displaced atoms, from which our own scripts take them. The scripts impose the crystal's symmetry and the acoustic sum rule, and find the modes."}, "notes": ["VASP calculated the vibrations at Γ from displacements in AM05, for the relaxed crystal, in its magnetic order and averaged over that order's domains."], "structure": {"cell": {"a": 10.368, "b": 5.676, "c": 10.179, "beta": 107.29}, "sites": [["Ba", "4i", 0.1311, 0, 0.382], ["Ba", "4i", 0.2835, 0, 0.8555], ["Cu", "4i", 0.4087, 0, 0.2152], ["Te", "2a", 0, 0, 0], ["Te", "2d", 0, 0.5, 0.5], ["O", "4i", 0.1704, 0, 0.1423], ["O", "4i", 0.3589, 0, 0.589], ["O", "8j", 0.0745, 0.245, 0.9062], ["O", "8j", 0.0972, 0.2693, 0.6351]], "relaxed_in": "AM05", "starting_structure": "a calculated one from the Open Quantum Materials Database"}, "values": {"lowest_optical_vibration_at_Γ_in_cm⁻¹": 47, "highest_vibration_at_Γ_without_the_longitudinal_shift_in_cm⁻¹": 652}, "notes_on_the_results": {"notes": ["Optical vibrations at Γ in cm⁻¹, each with the element that has the largest share of its kinetic energy: 47 (55% Ba), 59 (52% Ba), 65 (73% Ba), 78 (47% Ba), 81 (86% Ba), 83 (80% Ba), 92 (91% Ba), 96 (50% O), 97 (68% Ba), 109 (58% O), 110 (98% Ba), 118 (59% Ba), 118 (60% Cu), 119 (57% Ba), 120 (50% Ba), 125 (70% Cu), 135 (42% Ba), 140 (39% Te), 151 (84% O), 156 (62% O), 168 (82% O), 180 (60% O), 189 (71% Te), 204 (81% O), 227 (96% O), 230 (86% O), 246 (68% O), 254 (71% Cu), 258 (71% O), 263 (50% Cu), 280 (56% O), 304 (93% O), 313 (66% O), 322 (58% O), 327 (100% O), 334 (84% O), 341 (99% O), 344 (66% O), 367 (70% O), 374 (100% O), 375 (77% O), 376 (100% O), 387 (99% O), 411 (83% O), 459 (94% O), 548 (97% O), 557 (100% O), 562 (100% O), 563 (100% O), 570 (90% O), 579 (88% O), 592 (86% O), 605 (94% O), 611 (86% O), 648 (100% O), 650 (99% O), 652 (86% O). In a polar crystal these are the transverse frequencies.", "Each element's frequency in cm⁻¹, if one of its atoms moved in every primitive cell, all in step, with the other atoms held, as a root mean square over sites and directions: Ba 100, Cu 216, Te 291 and O 408. The root mean square of all the frequencies at Γ, with the three acoustic ones as zero, is 339 cm⁻¹."]}, "run_times": {"this_calculation": ["VASP, AM05 forces in one displaced cell for Γ phonons, 66 runs (40 atoms, 72 k-points, spin-polarised): 30 to 72 min each on 16 vCPUs, summing to 47 h."]}}